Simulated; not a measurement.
{"step": "Ti(Cp)* + H* → Ti* + CpH*", "abbreviations": {"CpH": "cyclopentadiene, C5H6", "Cp": "cyclopentadienyl, C5H5"}, "face": "C54-TiSi₂(111)", "about": "Part of a network of reactions for the thermal atomic layer deposition of TiSi2 on itself. The slab was cut from the crystal at rev-vdW-DF2's lattice (a = 4.805, b = 8.267, c = 8.541 Å), and is 6.9 Å thick, with its lowest 42% of atoms held and Si outermost. In rev-vdW-DF2 it had the lowest surface energy of 26 endings of 9 low-index faces that aren't polar, each in its smallest cell, at chemical potentials midway between those of the film's equilibria with its two neighbouring solids. In rev-vdW-DF2's tests of this slab with Cl, CO and an adatom, a finer k-mesh than the energies' moved an energy of adsorption by up to 0.01 eV (1.1%), a wider cell (where the site was the same) by 0.006 eV (0.5%), and more held layers by 0.04 eV (3.5%), where the percentages are of those energies' mean size. The film is taken to be this form of the crystal, though it may grow in another, or be amorphous.", "method": "Plane-wave PAW DFT in our DFT code. rev-vdW-DF2 made the structures and vibrations, from starts that learned potentials proposed, and r²SCAN+rVV10, optB88-vdW and RPBE are single points on those structures. optB88-vdW is close kin to rev-vdW-DF2, so their agreement shows little, and RPBE has no dispersion, so it binds large fragments too weakly. A star marks what is adsorbed. Each fragment is alone in its cell on a clean face, where a film that grows is crowded and rough. Energies are electronic, with no zero-point energy unless they say so. The slab is Ti24Si48, with its lowest 30 atoms held, in a cell of 1.36 nm² by 25 Å, with a dipole correction. Its k-mesh is 2×2 shifted for structures and 3×3 for energies, which are extrapolated from a Gaussian smearing of 0.2 eV. Each energy had a search for lower electronic states. rev-vdW-DF2's also tested for a magnet, and the other methods have spin only where it found one. Wavenumbers are with the slab held still, so by the reduced mass the stretch of a bond to one of its atoms is too low, by up to about half where that atom is much the lighter. Reactants and products are each at their lowest found, and apart, from runs that aren't among those timed here. Atoms count as bonded within 1.22 times the sum of their covalent radii plus 0.1 Å, and hollows of different stacking aren't told apart.", "search": "The learned potential PET-MAD began 64 scans, and refined the lowest, which it also tried at 24 other places. Another learned potential climbed from 32 copies of the lowest tops. DFT tried 2 of the lowest paths, and a lower one may exist. Moves between sites and conformers are taken to be faster than the step. One calculator jumped between all these structures, which is the likely cause of any warning on its trajectory's energy.", "known_errors": ["Against 15 barriers of small molecules on Ru, Rh, Ir and NiAl, derived from measurements (three are those of functionals that match molecular beams, one of them RPBE), the mean absolute error was 0.41 eV (46% of the mean size) in rev-vdW-DF2, 0.50 (55%) in r²SCAN+rVV10, 0.35 (39%) in optB88-vdW and 0.16 (18%) in RPBE. On average rev-vdW-DF2 put the 7 from the gas 0.56 eV (77%) too low, the 5 splittings on the surface 0.29 eV (31%) too low and the 3 recombinations 0.28 eV (22%) too high. In rev-vdW-DF2, 29 differences between them of over 0.2 eV (0.87 on average) were 58% off, and 86% had the right sign. So rev-vdW-DF2 missed our pass mark (0.2 eV and 25%, with differences under 50% off and 85% right in sign). RPBE met it. Trends between faces are barely tested. No measured case had a halogen, a precursor or a large ligand, or was on Mo or a silicide.", "In all 26 whole reactions that were checked against tabulated enthalpies (of metal halides, carbonyls and RuO₄), all four methods put the way from the gaseous precursor to the film too far uphill, by a mean 1.6 to 1.9 eV a molecule (47% to 57% of the mean size). Their spread doesn't show this error, and how it's shared among the steps is unknown.", "A random 162 steps were searched again on PET-MAD alone, about three times as hard and from another seed. In rev-vdW-DF2 its top was over 0.1 eV lower (about 14% of a typical barrier) in 24, and that much higher in 11. Only 10 of the lower ones were converged saddles that lead to the products, and those were at most 0.5 eV lower.", "As a test of the program alone, VASP made r²SCAN+rVV10 single points on the same structures for 1099 steps of smaller fragments without spin. Its barriers differed from our DFT code's by a mean 0.004 eV (0.6% of their mean size), and by at most 0.03."], "outcome": "On the lowest proposed path DFT couldn't converge this step's saddle, so the barrier is only an estimate, which may be too high or too low. The top is no stationary point: DFT relaxed it with its reacting coordinates held where PET-MAD's path was highest, and with springs on any other bond within the adsorbate that was about to part. Its distances from the slab were held too, as a first relaxation slid away from that point or was otherwise unsound. ", "reaction_energy_eV": {"rev-vdW-DF2": 2.13, "r²SCAN+rVV10": 2.15, "optB88-vdW": 2.06, "RPBE": 2.12, "range": "0.09 eV, 4% of their mean size (0.09 eV without RPBE)", "signs": "agree"}, "in_rev-vdW-DF2": {"apart": {"Ti(Cp)*": "Ti to 4 Si and 1 Ti", "H*": "H to 1 Si and 1 Ti", "Ti*": "Ti to 4 Si and 2 Ti", "CpH*": "C to 1 Si (×2)"}, "at_the_top": {"bonds_to_the_slab_Å": {"Ti1–Si(s)": [2.52, 2.57, 2.66, 2.69], "Ti1–Ti(s)": [2.55, 3.29]}, "own_bonds_Å": {"C2–C4": 1.46, "C4–C6": 1.36, "C6–C8": 1.5, "C2–C10": 1.35, "C8–C10": 1.5}, "bader_charge_e": 0.96, "bader_charges_e": {"Ti1": 0.96, "C2": -0.04, "C4": -0.06, "C6": -0.06, "C8": 0.01, "C10": -0.05}, "work_function_eV": {"clean": 4.68, "with_it": 4.15}, "d_band_centre_of_the_bonded_atoms_when_clean_eV": 1.08, "moment_of_the_cell_μB": 0.75, "largest_move_of_a_slab_atom_Å": 0.18, "wavenumbers_cm-1": "15 37 46 74 99 113 178 201 214 302 512 662 689 793 797 865 905 910 918 945 1002 1069 1075 1095 1218 1275 1328 1362 1478 1562 2921 2955 3100 3111 3129 3134", "structure_Å": "Ti1 0.00 0.00 0.60; C2 -2.84 -3.30 3.08; H3 -1.96 -2.67 3.18; C4 -4.21 -2.81 2.94; H5 -4.49 -1.76 2.96; C6 -5.06 -3.86 2.83; H7 -6.14 -3.82 2.72; C8 -4.27 -5.13 2.92; H9 -4.59 -5.74 3.80; C10 -2.85 -4.66 3.07; H11 -1.99 -5.32 3.17; H12 -4.41 -5.79 2.05; Ti(s) -0.13 0.10 -1.95; Ti(s) 2.81 -0.61 -1.00; Si(s) -1.14 -2.13 -0.52; Si(s) 1.65 1.65 -0.48; Si(s) 1.22 -2.34 0.05; Si(s) -1.93 1.55 0.08"}}, "notes": ["Another path has a saddle in rev-vdW-DF2, at +0.62 eV from this top."], "run_times": ["a search for a fragment's poses with the learned potential PET-MAD (83 atoms): 518 s on 16 vCPUs (AMD EPYC).", "a search for a step's saddles with the learned potential PET-MAD (84 atoms): 2,872 s on 16 vCPUs (AMD EPYC).", "rev-vdW-DF2 search for a saddle and its ends in our DFT code, with the learned potential PET-MAD choosing the steps, 2 runs (84 atoms): 413 to 5,618 s each on 16 vCPUs (AMD EPYC, Intel Xeon).", "rev-vdW-DF2 relaxation of a slab in our DFT code (72 atoms): 25 s on 16 vCPUs (AMD EPYC).", "rev-vdW-DF2 single point on a slab in our DFT code, with a search for lower electronic states, 3 runs (72 to 84 atoms): 14 to 272 s each on 16 vCPUs (AMD EPYC).", "r²SCAN+rVV10 single point on a slab in our DFT code, with a search for lower electronic states, 2 runs (72 to 84 atoms): 85 to 324 s each on 16 vCPUs (AMD EPYC).", "optB88-vdW single point on a slab in our DFT code, with a search for lower electronic states, 2 runs (72 to 84 atoms): 27 to 177 s each on 16 vCPUs (AMD EPYC).", "RPBE single point on a slab in our DFT code, with a search for lower electronic states, 2 runs (72 to 84 atoms): 19 to 302 s each on 16 vCPUs (AMD EPYC, Intel Xeon).", "searches for saddles and their ends with a learned potential, and not DFT (84 atoms): 70 s on one shared H100.", "rev-vdW-DF2 relaxation of a held top in our DFT code, with the learned potential PET-MAD choosing the steps (84 atoms): 83 s on 16 vCPUs (AMD EPYC).", "rev-vdW-DF2 force constants of an adsorbate by finite differences in our DFT code, 2 runs (84 atoms): 702 to 1,173 s each on 16 vCPUs (AMD EPYC)."]}